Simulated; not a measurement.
{"formula": "Sr6Ga2Sn", "space_group": "Immm", "property": "relaxed structure and formation energy", "method": {"name": "r²SCAN", "program": "dft", "known_error": "On alloys and other crystals with few anions or none in our tests, it missed measured formation enthalpies by 0.05 eV per atom and volumes by 1.5% on average. Its competing phases and elements may have used any of our builds. Put on one zero, their energies agreed within 0.13 meV per atom in nine of ten, but about one magnetic run in fifty ended in another state."}, "notes": ["A learned potential took the relaxation's first steps, and DFT finished it. No distortion of lower symmetry was looked for, except any that an order of spins or orbitals brings, so the crystal may be unstable against one.", "The states at the Fermi level are averaged over about 0.1 eV.", "A label such as Sr1 counts that element's sites, in the structure's order.", "Our list of phases has no other structure of this formula, so none was compared.", "r²SCAN puts grey tin, the reference for Sn, about 0.1 eV per atom too far below white tin, the metal (against the real difference in Mehl et al., arXiv:2010.07168). So a metal's formation energy can be about 0.1 eV too high for each Sn atom, as our fit to measured intermetallics also finds, with a wide scatter. That changes its energy above the hull only where elemental Sn is a competing phase."], "values": {"formation_energy_eV_per_atom": -0.431, "energy_above_hull_meV_per_atom": null, "cohesive_energy_eV_per_atom": 2.62, "band_gap_eV": 0.0, "states_at_fermi_level_per_eV_per_atom": 0.5, "unenhanced_sommerfeld_coefficient_mJ_per_K2_per_mol_of_atoms": 1.17, "density_g_per_cm3": 3.82, "volume_Å3_per_atom": 37.85, "magnetic_order": "antiferromagnetic", "kind_of_order_is_decided_in_this_method": false, "net_moment_μB_per_formula_unit": 0.0, "dimensions_of_bonding": 3, "is_polar": false, "nearest_neighbours_Å": {"Ga–Ga": 2.5, "Sr–Ga": 3.25, "Sr–Sn": 3.5}, "neighbours": {"Sr1": "2 Ga at 3.25 and 3.82 Å, 2 Sn at 3.56 and 3.63 Å and 9 Sr at 4.06 to 4.22 Å", "Sr2": "3 Ga at 3.31 Å, 8 Sr at 3.79 to 4.13 Å and 1 Sn at 3.84 Å", "Sr3": "3 Ga (1 at 3.34 and 2 at 3.35 Å), 1 Sn at 3.50 Å and 7 Sr (1 at 3.95, 4 at 4.07 and 2 at 4.13 Å)", "Ga1": "8 Sr (2 at 3.25, 4 at 3.31 and 2 at 3.34 Å)", "Ga2": "1 Ga at 2.50 Å and 8 Sr (2 at 3.31, 4 at 3.35 and 2 at 3.82 Å)", "Sn1": "8 Sr (4 at 3.63 and 4 at 3.84 Å) [4 more Sr at 4.29 Å]", "Sn2": "8 Sr (4 at 3.50 and 4 at 3.56 Å)"}, "shortest_distances_of_other_pairs_Å": {"Ga–Sn": 3.64}, "lowest_mixture_of_other_formulas": [{"formula": "Sr8Ga7", "space_group": "P2_13", "share_of_atoms": 0.476, "formation_energy_eV_per_atom": -0.481, "structure_is_from": "the Materials Project"}, {"formula": "Sr2Sn", "space_group": "Pnma", "share_of_atoms": 0.333, "formation_energy_eV_per_atom": -0.753, "structure_is_from": "the Materials Project"}, {"formula": "Sr", "share_of_atoms": 0.191}], "energy_above_that_mixture_meV_per_atom": null}, "structure": {"cell": {"a": 10.593, "b": 11.055, "c": 11.638}, "sites": [["Sr", "8l", 0, 0.3092, 0.2462], ["Sr", "8m", 0.1846, 0, 0.1629], ["Sr", "8n", 0.2729, 0.3214, 0], ["Ga", "4g", 0, 0.1708, 0], ["Ga", "4i", 0, 0, 0.3928], ["Sn", "2b", 0, 0.5, 0.5], ["Sn", "2d", 0.5, 0, 0.5]], "relaxed_in": "r²SCAN", "before_relaxation": {"source": "a calculated one from the Alexandria database", "space_group": "Immm", "cell": {"a": 10.604, "b": 11.102, "c": 11.665}, "sites": [["Sr", "8l", 0, 0.3097, 0.2483], ["Sr", "8m", 0.1873, 0, 0.1643], ["Sr", "8n", 0.2729, 0.3216, 0], ["Ga", "4g", 0, 0.1737, 0], ["Ga", "4i", 0, 0, 0.3906], ["Sn", "2b", 0, 0.5, 0.5], ["Sn", "2d", 0.5, 0, 0.5]]}}, "notes_on_the_results": {"notes": ["The hull is built from a list of measured and predicted phases of these elements, in the same method. Most of those were relaxed by a learned potential and then loosely by DFT, which in a few left the potential's cell as it was. Unlike the crystal, the competing phases and elements weren't searched for opposed orders of spins that no one atom holds, which could lower some of them.", "The formation energy is relative to fcc Sr (ferromagnetic in r²SCAN, unlike the real metal; the moments lower that metal by about 8 meV per Sr atom), α-Ga and grey Sn. The magnetic state that is counted for Sr may not be the lowest in this method, and a lower one would raise the formation energy.", "The magnetic order is undecided, since the lowest states are too close to rank with confidence. Each spin is spread over several atoms or lies between them. The spin density's absolute value adds up to 1.48 μB per formula unit, and the moments within atomic spheres, without their signs, to 0.04. The state that counts as parallel spins has a net moment of 0.50 μB per formula unit, though part of that state's own spin density is opposed, so that its absolute value adds up to 2.06. DFT often gives a metal weak moments that the real one lacks, so this one's may not be real.", "Its bands and formation energy have no values with spin–orbit coupling, since the run with it ended with other moments than the run without, which may or may not be the coupling's doing. Those runs have no gap, with the coupling or without it."]}, "run_times": {"relaxation_and_ground_state": ["The learned potential PET-MAD, first guess at the structure, which DFT may not use (18 atoms): 24 s on 4 vCPUs (AMD EPYC).", "r²SCAN single point, 2 runs (18 atoms): 28 s (72 k-points, light settings) and 44 s (16 k-points, spin-polarised) on 4 vCPUs (Intel Xeon).", "r²SCAN single point, 8 runs (18 atoms, 72 k-points, spin-polarised, light settings): 27 to 89 s each on 16 vCPUs, summing to 7.1 min.", "r²SCAN relaxation, 4 runs (18 atoms): from 40 s (72 k-points, 6 steps) to 2.2 min (72 k-points, spin-polarised, 6 steps) on 16 vCPUs, summing to 4.5 min.", "r²SCAN single point, 17 runs (spin-polarised): from 34 s (18 atoms, 3×3×3 k-mesh, light settings) to 42 min (18 atoms, 5×5×5 k-mesh) on 4 vCPUs (Intel Xeon), summing to 85 min.", "r²SCAN single point, 3 runs (spin-polarised): from 2.0 min (36 atoms, 96 k-points) to 11 min (18 atoms, 7×7×7 k-mesh) on 16 vCPUs (Intel Xeon), summing to 16 min.", "r²SCAN relaxation, 2 runs (18 atoms, spin-polarised, 5 steps): 3.8 min (72 k-points) and 3.9 min (5×5×5 k-mesh) on 16 vCPUs (Intel Xeon).", "r²SCAN single point with band energies (18 atoms, 5×5×5 k-mesh, bands at 108 k-points, spin-polarised): 4.1 min on 16 vCPUs (Intel Xeon).", "r²SCAN single point with density of states (18 atoms, 3×3×3 k-mesh, 6×6×6 k-mesh for the density of states, spin-polarised): 2.6 min on 4 vCPUs (Intel Xeon).", "r²SCAN+SOC single point with density of states (18 atoms, 3×3×3 k-mesh, 6×6×6 k-mesh for the density of states): 7.2 min on 16 vCPUs (Intel Xeon).", "Together these used 18 vCPU-hours."]}}